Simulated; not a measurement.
{"formula": "Sn2P2S6", "space_group": "R-3", "property": "large polarons", "method": {"name": "r²SCAN+rVV10, by Fröhlich's model and Feynman's solution of it, from the band masses, the Born charges and the vibrations at Γ, with the response to a field in r²SCAN", "program": "dft", "known_error": "In our tests on six simple semiconductors and halides, the electrons' coupling lay within 20% of the value that follows from measurements in five (listed by Devreese, arXiv:cond-mat/0004497) and was half of it in CuCl (whose measured phonon we took from memory), and holes, edges of d or f bands and compounds of Pb, Bi or Po weren't tested."}, "notes": ["Spin–orbit coupling is left out. Where an edge is made of the levels of Sn, other than s levels, it can change that carrier's mass severalfold, and the other values change with the mass.", "Masses are in electron masses, at the polar phonons' energy from each band edge, and α is the Fröhlich coupling. The model leaves out short-range forces, which can trap a carrier whatever its α.", "Here k is in the reciprocal vectors of the cell that is given.", "The remaining notes are on the crystal's structure and ground state.", "The gap in r²SCAN+rVV10 is typically 20 to 30% too narrow, by our tests."], "caution": "The crystal's structure or ground state is in some doubt; see the notes after the results.", "values": {"electron_frohlich_coupling": 2.87, "electron_polaron_binding_meV": 61, "electron_polaron_mass_m_e": null, "hole_frohlich_coupling": 2.23, "hole_polaron_binding_meV": 49, "hole_polaron_mass_m_e": 1.2, "mean_longitudinal_polar_phonon_meV": 22}, "structure": {"cell": {"a": 6.586, "c": 19.21}, "sites": [["Sn", "6c", 0, 0, 0.1885], ["P", "6c", 0, 0, 0.4425], ["S", "18f", 0.0746, 0.3271, 0.5866]], "relaxed_in": "r²SCAN+rVV10", "starting_structure": "a calculated one from the Materials Project"}, "ground_state": {"method": "r²SCAN+rVV10", "program": "dft", "energy_above_hull_meV_per_atom": 65, "magnetic_order": "none"}, "notes_on_the_results": {"notes": ["ε∞ is 7.54 and ε₀ is 32.8, and 1/ε∞ − 1/ε₀, as a mean over directions, is 0.0977. The longitudinal polar modes that screen most lie between 15 and 71 meV. One mean stands for them only roughly.", "Electrons, at a point near k = (0.63, −0.3, 0.27): the conductivity mass is 0.96, and α uses ⟨√m⟩² = 1.3. Summed over the polar modes, α is 2.87, and with a mean phonon of 20 meV the length √(ħ/2mω) is 12.2 Å. The polaron is bound by 60.9 meV, and its mass is 2.4. With the band's anisotropy, the coupling adds to the polaron's mass, to first order, as α = 4.03 would in a round band. By direction and band, the masses run from about 0.52 to 33 or more, so one mass stands for them only roughly. The band is no ellipsoid, and by a rough estimate its warping could change the polaron's mass by over a fifth. So the polaron's mass counts as no value. Another valley at the zone-boundary point k = (0, 0, 1.5), 0.08 eV further from the gap, is left out.", "Holes, at a point near k = (0.1, 0.19, 1.33): the conductivity mass is 0.71, and α uses ⟨√m⟩² = 0.76. Summed over the polar modes, α is 2.23, and with a mean phonon of 21 meV the length √(ħ/2mω) is 15.3 Å. The polaron is bound by 49.0 meV, and its mass is 1.2. With the band's anisotropy, the coupling adds to the polaron's mass, to first order, as α = 2.51 would in a round band. By direction and band, the masses run from about 0.38 to 1.7 or more, so one mass stands for them only roughly. Another valley at Γ, 0.13 eV further from the gap, is left out.", "Each band within 0.12 eV of an edge is calculated out to 0.4 Å⁻¹ from it, and interpolated smoothly between the calculated directions. The conductivity mass is from the carriers' mean squared speed in those bands, by Boltzmann's weights. Their kT is set to two fifths of the phonons' energy, so that a parabolic band's current would be carried at that energy.", "For the coupling and the range of masses, a band is taken as a parabola in each direction, which understates α and the polaron's mass where it flattens further out. Where it doesn't reach the phonons' energy, the parabola is fitted where it comes nearest to that, and is rough. In the coupling, a split-off band counts by its Boltzmann factor at 300 K, or is left out if it's over 0.04 eV away and flat in some direction. A polaron's mass is the conductivity mass times the factor that Feynman's whole solution gives for the ellipsoid that best fits its band.", "The remaining notes are on the crystal's structure and ground state.", "The crystal lies 65 meV per atom above another structure of this formula, a measured one (COD 7222638) in space group Pc."]}, "run_times": {"this_property": ["r²SCAN+rVV10 finite-difference Γ-point phonons with their ground state (10 atoms, 4×4×4 k-mesh): 58 s on 16 vCPUs (Intel Xeon).", "r²SCAN DFPT permittivity and Born charges with their ground state (10 atoms, 4×4×4 k-mesh, further k-points of its own for the field's response): 12 s on 16 vCPUs (AMD EPYC).", "r²SCAN+rVV10 single point with band energies, 2 runs (10 atoms, 50 k-points, bands at 393 k-points): 14 to 18 s each on 16 vCPUs (Intel Xeon).", "r²SCAN+rVV10 single point with band energies, 8 runs (10 atoms, 50 k-points): from 5 s to 7 s (both of those: bands at 10 k-points) on 4 vCPUs (Intel Xeon), summing to 47 s.", "r²SCAN+rVV10 single point with band energies (10 atoms, 50 k-points, bands at 393 k-points): 45 s on 4 vCPUs (Intel Xeon).", "Together these used 33 vCPU-minutes."]}}